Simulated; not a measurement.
{"layers_of": "CH3CH(CH3)O", "formula": "C3H7O", "series": "Only the coverage changes.", "face": "Al₃Ti(110)", "about": "Part of a network of reactions for the thermal atomic layer deposition of Al3Ti on itself. The slab was cut from the crystal at rev-vdW-DF2's lattice (a = 3.833, c = 8.610 Å), and is 8.1 Å thick, with its lowest 57% of atoms held and Al outermost. In rev-vdW-DF2 it had the lowest surface energy of 23 endings of 9 low-index faces that aren't polar, each in its smallest cell, at chemical potentials midway between those of the film's equilibria with its two neighbouring solids. In rev-vdW-DF2's tests of this slab with Cl, CO and an adatom, a finer k-mesh than the energies' moved an energy of adsorption by up to 0.03 eV (1.9%), a wider cell (where the site was the same) by 0.007 eV (0.5%), and more held layers by 0.07 eV (4.5%), where the percentages are of those energies' mean size.", "method": "Plane-wave PAW DFT in our DFT code. rev-vdW-DF2 made the structures and vibrations, from starts that learned potentials proposed, and r²SCAN+rVV10, optB88-vdW and RPBE are single points on those structures. optB88-vdW is close kin to rev-vdW-DF2, so their agreement shows little. RPBE has no dispersion, so it binds large fragments too weakly, to the slab and to each other. A star marks what is adsorbed. Energies are electronic, with no zero-point energy unless they say so. PET-MAD ran with D3 dispersion. The slab is Al66Ti18, with its lowest 48 atoms held, in a cell of 1.40 nm² by 27.5 Å, with a dipole correction. Its k-mesh is 2×2 shifted for structures and 3×3 shifted for energies, which are extrapolated from a Gaussian smearing of 0.2 eV. Each energy had a search for lower electronic states. rev-vdW-DF2's also tested for a magnet, and the other methods have spin only where it found one. Each layer is the lowest that was found with every copy whole and touching the slab, and with no atom of the slab over about 1.8 Å from its site. It has to repeat with the cell, so an order that doesn't fit is missed. Copies may not come within bonding distance, of about 1.25 single bonds, except by metal, Si or B atoms, or as bare P. Nothing here tests a layer against breaking up, or against a compound of the film.", "known_errors": ["Against 9 binding energies of H, O and small molecules on Ru, Rh and Ir, derived from measurements, the mean absolute error was 0.33 eV (29% of the mean size) in rev-vdW-DF2, 0.49 (43%) in r²SCAN+rVV10, 0.33 (29%) in optB88-vdW and 0.29 (25%) in RPBE. In rev-vdW-DF2, all of them were too strong. RPBE's error is mostly that of NH₃ and two alkanes, which it binds too weakly or not at all. In rev-vdW-DF2, 7 differences between them of over 0.2 eV (0.61 on average) were 25% off, and 100% had the right sign. So rev-vdW-DF2 missed our pass mark (0.2 eV and 25%, with differences under 50% off and 85% right in sign). Trends between faces are barely tested. No measured case had a halogen, a precursor or a large ligand, or was on Mo or a compound.", "Against the 7 densest layers seen in vacuum on Ru and Rh, the mean absolute error was 0.10 of a layer (17% of the mean size) in rev-vdW-DF2, 0.14 (23%) in r²SCAN+rVV10, 0.10 (17%) in optB88-vdW and 0.08 (14%) in RPBE. Ours end where one more molecule binds by under 30 kT, partly at assumed temperatures, and Cl's and Br's were 56% and 31% too dense in rev-vdW-DF2, though slow sticking may limit the measured ones. Against 2 measured falls of binding with coverage on Ru, the mean absolute error was 0.18 eV (41% of the mean size) in rev-vdW-DF2, 0.15 (34%) in r²SCAN+rVV10, 0.18 (40%) in optB88-vdW and 0.07 (16%) in RPBE. So rev-vdW-DF2 met our pass mark (20% in the layers, and 0.2 eV and 50% in the falls). No measured case was of a large ligand, or on Mo or a compound.", "For 42 random fragments and faces, a search twice as long from another seed differed by 0.010 eV a copy on average over 216 counts (4% of their mean change with coverage), and 0.24 at worst, where no atom of the slab had moved by over 0.8 Å. Where one had, it was 0.037 eV a copy on average over 69 counts (11% of their mean change with coverage), and 0.23 at worst.", "In 54 random cases with no spin in the narrower cells, VASP's r²SCAN+rVV10 gave the changes in a copy's mean energy with coverage within 0.011 eV of this program's on average (2.4% of their mean size), and 0.05 eV at worst."], "search": "At each count the learned potential PET-MAD began 64 to 96 relaxations, of ordered and random arrangements and of changes to the lowest. Another learned potential also ranked the lowest, with short anneals. DFT relaxed up to 5 of each count, and a lower one may exist.", "reaction": "3 CH4(g) + H2O(g) → CH3CH(CH3)O* + 3.5 H2(g)", "how_to_read": "A further copy's energy is the mean for those added since the row before. Structures have z from the clean slab's highest atom, and leave out H. Distances between copies leave out H.", "clean_face_in_rev-vdW-DF2": {"sides_Å": [[10.84, 0.0], [-2.71, 12.91]], "repeats_of_its_smallest_cell": 6, "work_function_eV": 4.3, "highest_atoms_Å": "Ti 2.71 0.00 -1.28; Ti 8.13 0.00 -1.28; Ti 5.42 4.30 -1.28; Ti 0.00 4.30 -1.28; Ti 2.71 8.61 -1.28; Ti 8.13 8.61 -1.28; Al 5.42 0.00 -1.10; Al 0.00 0.00 -1.10; Al 8.13 4.30 -1.10; Al 2.71 4.30 -1.10; Al 5.42 8.61 -1.10; Al 0.00 8.61 -1.10; Al 4.06 2.15 0.00; Al 9.49 2.15 0.00; Al 6.78 6.46 0.00; Al 1.36 6.46 0.00; Al 4.07 10.76 0.00; Al -1.36 10.76 0.00; Al 6.78 2.15 0.00; Al 1.35 2.15 0.00; Al -1.36 6.46 0.00; Al 4.07 6.46 0.00; Al 6.78 10.76 0.00; Al 1.36 10.76 0.00"}, "layers": [{"copies": 1, "per_nm²": 0.7, "each_further_copy_eV": {"rev-vdW-DF2": 0.58, "r²SCAN+rVV10": 0.76, "optB88-vdW": 0.43, "RPBE": 1.75, "range": "1.32 eV, 150% of their mean size (0.33 eV without RPBE)", "signs": "agree"}, "in_rev-vdW-DF2": {"copies_by_their_bonds": {"O to 2 Al": 1}, "bonds_to_the_slab_Å": {"O–Al": "1.90"}, "mean_bader_charge_e": -0.98, "work_function_eV": 3.88, "largest_move_of_a_slab_atom_Å": 0.11, "structure_Å": "C -1.28 9.88 3.27; C 0.03 9.75 2.52; C 1.24 10.13 3.36; O 0.00 10.63 1.34"}}, {"copies": 2, "per_nm²": 1.4, "each_further_copy_eV": {"rev-vdW-DF2": 0.58, "r²SCAN+rVV10": 0.73, "optB88-vdW": 0.39, "RPBE": 1.81, "range": "1.42 eV, 162% of their mean size (0.34 eV without RPBE)", "signs": "agree"}, "mean_of_all_copies_eV": {"rev-vdW-DF2": 0.58, "r²SCAN+rVV10": 0.74, "optB88-vdW": 0.41, "RPBE": 1.78}, "in_rev-vdW-DF2": {"copies_by_their_bonds": {"O to 2 Al": 2}, "bonds_to_the_slab_Å": {"O–Al": "1.88 to 1.89"}, "to_the_nearest_other_copy_Å": "5.15", "mean_bader_charge_e": -0.98, "work_function_eV": 3.41, "largest_move_of_a_slab_atom_Å": 0.1, "structure_Å": "C 5.82 7.80 3.15; C 5.39 6.41 2.71; C 6.26 5.30 3.26; O 5.41 6.34 1.24; C -0.17 9.51 3.19; C 0.04 10.93 2.69; C -0.98 11.91 3.20; O 0.01 10.92 1.22"}}, {"copies": 4, "per_nm²": 2.9, "each_further_copy_eV": {"rev-vdW-DF2": 0.6, "r²SCAN+rVV10": 0.8, "optB88-vdW": 0.41, "RPBE": 1.97, "range": "1.56 eV, 165% of their mean size (0.39 eV without RPBE)", "signs": "agree"}, "mean_of_all_copies_eV": {"rev-vdW-DF2": 0.59, "r²SCAN+rVV10": 0.77, "optB88-vdW": 0.41, "RPBE": 1.87}, "in_rev-vdW-DF2": {"copies_by_their_bonds": {"O to 2 Al": 4}, "bonds_to_the_slab_Å": {"O–Al": "1.88 to 1.93"}, "to_the_nearest_other_copy_Å": "3.75 to 4.11", "mean_bader_charge_e": -0.99, "work_function_eV": 2.92, "largest_move_of_a_slab_atom_Å": 0.15, "structure_Å": "C 1.30 11.66 3.21; C -0.02 11.78 2.46; C -1.23 11.47 3.32; O 0.00 10.85 1.32; C 8.08 3.11 3.28; C 8.02 1.73 2.63; C 9.11 0.79 3.10; O 8.11 1.89 1.18; C 6.73 7.39 3.34; C 5.52 7.68 2.47; C 4.22 7.68 3.26; O 5.44 6.67 1.42; C 0.08 7.63 3.24; C -0.10 6.23 2.67; C 0.92 5.23 3.18; O -0.01 6.30 1.22"}}, {"copies": 5, "per_nm²": 3.6, "each_further_copy_eV": {"rev-vdW-DF2": 0.51, "r²SCAN+rVV10": 0.74, "optB88-vdW": 0.3, "RPBE": 2.12, "range": "1.82 eV, 198% of their mean size (0.44 eV without RPBE)", "signs": "agree"}, "mean_of_all_copies_eV": {"rev-vdW-DF2": 0.57, "r²SCAN+rVV10": 0.77, "optB88-vdW": 0.39, "RPBE": 1.92}, "in_rev-vdW-DF2": {"copies_by_their_bonds": {"O to 2 Al": 5}, "bonds_to_the_slab_Å": {"O–Al": "1.89 to 1.94"}, "to_the_nearest_other_copy_Å": "3.52 to 3.75", "mean_bader_charge_e": -0.99, "work_function_eV": 2.86, "largest_move_of_a_slab_atom_Å": 0.13, "structure_Å": "C 9.01 7.78 3.14; C 7.98 6.80 2.62; C 8.09 5.41 3.22; O 8.10 6.71 1.17; C 9.39 11.93 3.30; C 8.13 12.04 2.47; C 6.87 11.90 3.30; O 8.14 11.00 1.43; C 4.17 1.38 3.35; C 5.45 1.18 2.55; C 6.69 1.48 3.38; O 5.43 2.08 1.39; C 1.47 9.78 3.21; C 2.72 9.62 2.37; C 3.99 9.73 3.17; O 2.72 10.65 1.32; C 1.49 5.26 3.28; C 2.78 5.23 2.49; C 4.01 5.49 3.34; O 2.73 6.23 1.43"}}, {"copies": 6, "per_nm²": 4.3, "each_further_copy_eV": {"rev-vdW-DF2": 1.03, "r²SCAN+rVV10": 1.13, "optB88-vdW": 0.78, "RPBE": 3.01, "range": "2.23 eV, 150% of their mean size (0.35 eV without RPBE)", "signs": "agree"}, "mean_of_all_copies_eV": {"rev-vdW-DF2": 0.65, "r²SCAN+rVV10": 0.83, "optB88-vdW": 0.45, "RPBE": 2.1}, "in_rev-vdW-DF2": {"copies_by_their_bonds": {"O to 2 Al": 6}, "bonds_to_the_slab_Å": {"O–Al": "1.90 to 1.98"}, "to_the_nearest_other_copy_Å": "3.46 to 3.55", "mean_bader_charge_e": -0.98, "work_function_eV": 2.64, "largest_move_of_a_slab_atom_Å": 0.14, "structure_Å": "C 6.82 7.84 2.94; C 7.98 6.91 2.65; C 9.28 7.48 3.17; O 8.10 6.71 1.21; C 9.29 11.50 3.45; C 8.13 11.85 2.54; C 6.81 11.85 3.28; O 8.10 10.88 1.44; C 4.29 0.83 3.19; C 5.63 1.07 2.52; C 6.66 1.65 3.48; O 5.46 2.00 1.41; C 1.43 9.68 3.15; C 2.73 9.63 2.37; C 3.93 9.89 3.25; O 2.70 10.65 1.32; C -0.99 3.78 3.00; C -0.33 2.43 2.74; C 0.94 2.23 3.54; O -0.06 2.31 1.31; C 2.07 5.99 3.73; C 2.79 5.35 2.56; C 4.19 4.91 2.95; O 2.81 6.30 1.45"}}, {"copies": 7, "per_nm²": 5.0, "each_further_copy_eV": {"rev-vdW-DF2": 2.16, "r²SCAN+rVV10": 2.31, "optB88-vdW": 1.9, "RPBE": 4.37, "range": "2.47 eV, 92% of their mean size (0.41 eV without RPBE)", "signs": "agree"}, "mean_of_all_copies_eV": {"rev-vdW-DF2": 0.86, "r²SCAN+rVV10": 1.04, "optB88-vdW": 0.66, "RPBE": 2.43}, "in_rev-vdW-DF2": {"copies_by_their_bonds": {"O to 2 Al": 6, "O to 1 Al": 1}, "bonds_to_the_slab_Å": {"O–Al": "1.81 to 1.94"}, "to_the_nearest_other_copy_Å": "2.94 to 3.29", "mean_bader_charge_e": -0.96, "work_function_eV": 2.77, "largest_move_of_a_slab_atom_Å": 0.42, "structure_Å": "C 2.92 2.24 3.97; C 2.95 3.08 2.70; C 1.90 4.18 2.73; O 2.79 2.25 1.51; C 6.80 9.49 2.88; C 8.19 9.52 2.28; C 9.21 10.18 3.18; O 8.14 10.24 0.99; C 7.69 6.44 3.77; C 8.21 5.61 2.61; C 9.62 5.17 2.88; O 8.17 6.40 1.38; C 5.99 3.59 3.93; C 6.26 2.23 3.29; C 6.81 1.32 4.39; O 7.14 2.32 2.19; C 9.62 0.06 2.59; C 10.63 1.17 2.71; C 10.26 2.05 3.90; O 10.71 1.96 1.47; C 3.61 10.83 3.65; C 2.81 11.63 2.64; C 1.44 11.95 3.19; O 2.70 10.84 1.41; C 3.88 7.07 3.25; C 2.85 7.69 2.33; C 1.49 7.84 2.98; O 2.73 6.86 1.11"}}, {"copies": 8, "per_nm²": 5.7, "mean_of_all_copies_eV": {"rev-vdW-DF2": 1.06, "r²SCAN+rVV10": 1.24, "optB88-vdW": 0.83, "RPBE": 2.66}, "in_rev-vdW-DF2": {"copies_by_their_bonds": {"O to 2 Al": 5, "O to 1 Al": 3}, "bonds_to_the_slab_Å": {"O–Al": "1.75 to 1.95"}, "to_the_nearest_other_copy_Å": "2.68 to 3.35", "work_function_eV": 2.98, "largest_move_of_a_slab_atom_Å": 1.68, "structure_Å": "C 10.00 4.28 2.34; C 10.73 3.00 2.63; C 10.21 2.33 3.89; O 10.68 2.11 1.47; C 7.99 11.89 2.85; C 8.05 10.45 2.39; C 9.27 9.72 2.89; O 8.06 10.44 0.93; C 5.31 11.39 4.78; C 4.77 12.65 4.10; C 3.75 13.30 5.05; O 4.20 12.40 2.83; C 2.05 10.24 3.62; C 2.56 9.76 2.27; C 3.92 9.13 2.38; O 2.63 10.86 1.28; C 0.30 6.98 3.79; C 1.54 6.21 3.33; C 2.67 6.40 4.34; O 1.92 6.61 2.03; C 7.58 5.73 4.49; C 7.40 6.71 3.32; C 6.43 7.79 3.78; O 6.92 6.09 2.14; C 4.65 4.12 2.79; C 5.44 2.88 2.46; C 6.87 2.97 2.90; O 5.43 2.62 1.00; C 0.01 15.04 4.15; C -0.23 14.24 2.86; C 0.55 12.95 2.89; O -0.04 14.98 1.60"}}, {"copies": 9, "per_nm²": 6.4, "mean_of_all_copies_eV": {"rev-vdW-DF2": 1.38, "r²SCAN+rVV10": 1.57, "optB88-vdW": 1.16, "RPBE": 3.12}, "in_rev-vdW-DF2": {"copies_by_their_bonds": {"O to 2 Al": 6, "O to 1 Al": 3}, "bonds_to_the_slab_Å": {"O–Al": "1.78 to 2.00"}, "to_the_nearest_other_copy_Å": "2.69 to 3.06", "mean_bader_charge_e": -0.94, "work_function_eV": 2.82, "largest_move_of_a_slab_atom_Å": 1.59, "structure_Å": "C 7.30 10.34 3.26; C 7.98 9.63 2.10; C 9.25 8.87 2.44; O 8.24 10.59 1.01; C -0.70 10.55 5.15; C -0.87 11.87 4.37; C -1.85 12.72 5.19; O -1.22 11.76 3.00; C 2.81 2.47 4.08; C 2.80 1.61 2.81; C 3.94 0.63 2.78; O 2.77 2.35 1.54; C 6.86 7.49 4.71; C 7.17 6.47 3.61; C 8.62 5.99 3.82; O 6.91 6.91 2.29; C 3.70 7.23 3.43; C 2.52 7.37 2.49; C 1.24 7.15 3.27; O 2.64 6.42 1.39; C 6.42 1.62 5.04; C 6.95 0.48 4.15; C 8.24 0.00 4.82; O 7.14 0.75 2.76; C 7.17 3.64 2.56; C 5.74 3.24 2.32; C 4.81 4.42 2.46; O 5.69 2.55 1.02; C 4.31 10.47 2.90; C 2.95 10.95 2.49; C 1.87 10.49 3.43; O 2.71 10.52 1.12; C 0.47 4.27 2.57; C -0.49 3.23 2.09; C -0.69 2.06 3.01; O -0.10 2.73 0.76"}}, {"copies": 10, "per_nm²": 7.1, "mean_of_all_copies_eV": {"rev-vdW-DF2": 1.74, "r²SCAN+rVV10": 1.93, "optB88-vdW": 1.51, "RPBE": 3.5}, "in_rev-vdW-DF2": {"copies_by_their_bonds": {"O to 2 Al": 6, "O to 1 Al": 4}, "bonds_to_the_slab_Å": {"O–Al": "1.80 to 1.96"}, "to_the_nearest_other_copy_Å": "2.70 to 2.96", "mean_bader_charge_e": -0.94, "work_function_eV": 2.85, "largest_move_of_a_slab_atom_Å": 1.77, "structure_Å": "C 7.36 3.61 2.98; C 7.41 2.24 2.34; C 7.94 0.97 2.97; O 8.14 2.35 1.07; C 3.60 11.19 3.78; C 2.68 11.60 2.64; C 1.27 11.32 3.07; O 2.86 10.84 1.42; C 4.66 8.56 2.62; C 4.69 7.06 2.38; C 5.10 6.14 3.48; O 5.50 6.76 1.19; C 10.10 3.79 5.37; C 9.86 2.70 4.32; C 10.65 1.48 4.79; O 10.13 3.03 2.95; C 7.78 6.50 5.00; C 7.63 7.88 4.34; C 6.73 8.69 5.30; O 7.25 7.87 2.98; C 2.36 6.50 5.00; C 2.21 7.88 4.34; C 1.31 8.69 5.30; O 1.82 7.87 2.98; C -0.76 8.56 2.62; C -0.73 7.06 2.38; C -0.32 6.14 3.48; O 0.08 6.76 1.19; C 9.02 11.19 3.78; C 8.10 11.60 2.64; C 6.70 11.32 3.07; O 8.29 10.84 1.42; C 4.68 3.80 5.37; C 4.44 2.70 4.32; C 5.23 1.48 4.79; O 4.71 3.03 2.95; C 1.94 3.61 2.98; C 1.99 2.24 2.34; C 2.52 0.97 2.97; O 2.72 2.35 1.07"}}], "denser_layers": "With 12 copies DFT's relaxations left no such layer: one of the slab's atoms left its site (1 start). ", "lower_structures": ["In rev-vdW-DF2, with 10 in the cell, a start in which one of the slab's atoms left its site ended 0.21 eV a cell lower, so that layer is at best metastable."], "whether_the_methods_agree_on_further_copies": {"margin_eV": 0.05, "on_each_member's_sign": {"agree": 6, "disagree": 0}, "on_each_pair's_order": {"agree": 9, "disagree": 3, "too_close_to_tell": 3}}, "doubts": ["Some of these results are doubtful; see the notes after them."], "notes_on_the_results": {"doubts": ["With 8, 9, 10 in the cell, atoms of the slab move by up to 1.8 Å, which the listed structures don't show. So those energies include a lifting of atoms or a rebuilding of the face, which wasn't searched for itself. They can lie several eV a cell above the lowest, so no further copy's energy is listed between such a row and the next."]}, "run_times": ["a search for a fragment's layers with the learned potential PET-MAD (216 atoms): 9,091 s on 16 vCPUs (AMD EPYC).", "anneals by molecular dynamics, and relaxations with a learned potential, and not DFT, 10 runs (95 to 216 atoms): 107 to 171 s each on one shared H100.", "relaxations with a learned potential, and not DFT, 10 runs (95 to 216 atoms): 1 to 5 s each on one shared H100.", "rev-vdW-DF2 relaxation of a slab in our DFT code, 40 runs (84 to 216 atoms): 22 to 439 s each on 16 vCPUs (AMD EPYC).", "rev-vdW-DF2 single point on a slab in our DFT code, with a search for lower electronic states, 11 runs (84 to 194 atoms): 15 to 390 s each on 16 vCPUs (AMD EPYC).", "r²SCAN+rVV10 single point on a slab in our DFT code, with a search for lower electronic states, 10 runs (84 to 194 atoms): 85 to 322 s each on 16 vCPUs (AMD EPYC).", "optB88-vdW single point on a slab in our DFT code, with a search for lower electronic states, 10 runs (84 to 194 atoms): 29 to 98 s each on 16 vCPUs (AMD EPYC).", "RPBE single point on a slab in our DFT code, with a search for lower electronic states, 10 runs (84 to 194 atoms): 21 to 60 s each on 16 vCPUs (AMD EPYC)."]}